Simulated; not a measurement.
{"formula": "Ba2Cu3ScO6", "space_group": "P4/mmm", "property": "Bader charges", "method": {"name": "r²SCAN+U (U = 3 eV on Cu), with Bader's analysis of the density", "program": "our DFT code", "known_error": "In our tests on over 100 crystals, our DFT code's and VASP's mean charges of an element differed by 0.01 e in the median, and by about 0.3 e at most, in perchlorates, where our DFT code's match a calculation with all the electrons."}, "notes": ["Sites are numbered by element in the order of the structure's list, and are given only where an element's atoms differ by 0.05 e or more.", "A Bader charge is not an oxidation state: in a salt it's usually smaller, and in an alloy it also counts how the atoms share the space.", "Our own script averages the atoms' charges, and gives any maximum of the density on a bond between two like atoms of a non-metal or metalloid to those atoms.", "The remaining notes are on the crystal's structure and ground state.", "In our tests on ten oxides and oxychlorides of divalent Cu, the gap in r²SCAN with a U missed measured ones by 0.4 eV on average, and was from 1.0 too narrow to 0.4 too wide.", "r²SCAN+U can choose the wrong magnetic order, or give one to a crystal that really has none."], "values": {"mean_charges_e": {"Ba": 1.53, "Cu": 0.87, "Sc": 2.12, "O": -1.3}, "charges_of_unlike_sites_e": {"Cu1": 0.38, "Cu2": 1.11}, "mean_basin_volumes_Å3": {"Ba": 23.4, "Cu": 13.5, "Sc": 8.7, "O": 12.4}}, "structure": {"cell": {"a": 3.794, "c": 11.856}, "sites": [["Ba", "2g", 0, 0, 0.1986], ["Cu", "1c", 0.5, 0.5, 0], ["Cu", "2h", 0.5, 0.5, 0.373], ["Sc", "1b", 0, 0, 0.5], ["O", "2h", 0.5, 0.5, 0.1529], ["O", "4i", 0, 0.5, 0.3886]], "relaxed_in": "r²SCAN+U (U = 3 eV on Cu)", "starting_structure": "a calculated one from the Alexandria database"}, "ground_state": {"method": "r²SCAN+U", "program": "our DFT code", "energy_above_hull_meV_per_atom": 64, "magnetic_order": "antiferromagnetic"}, "run_times": {"this_property": ["Our DFT code, r²SCAN+U single point with Bader charges (24 atoms, 128 k-points, spin-polarised): 47 s on 16 vCPUs (Intel Xeon)."]}}